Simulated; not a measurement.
{"material": "amorphous La₅₇Ta₃₇Ba₆ oxide", "nominal_atomic_percent": {"Ba": 2.11, "La": 20.07, "O": 64.79, "Ta": 13.03}, "how_its_cells_were_made": "The learned potential PET-MAD-S 1.6 cooled 6 melts of about 100 atoms (starting temperature 4100 to 4500 K) at 91 to 98 K/ps, with its pressure corrected to DFT's, to 45% of their starting temperature, and then to 300 K in a few ps. VASP, in r²SCAN+rVV10 without spin, then relaxed each glass's atoms and volume at 0 K. Springs kept the hot anions from pairing. So fast a quench leaves more disorder than a real glass has, and the composition may really crystallise or unmix.", "cell": "Number 3 of 5. One cell's values scatter about the glass's.", "atoms_in_the_cell": {"Ba": 2, "La": 19, "O": 63, "Ta": 13}, "structure": {"method": "A learned potential's quench, last relaxed in r²SCAN+rVV10 by our DFT code.", "cubic_cell_side_angstrom": 11.332, "positions_angstrom": {"Ba": [[4.96, 4.49, 6.59], [10.26, 6.58, 10.66]], "La": [[10.97, 7.43, 6.74], [5.96, 8.38, 7.41], [3.47, 2.58, 9.55], [10.02, 3.18, 5.55], [9.34, 10.68, 5.28], [9.71, 1.97, 10.39], [6.3, 8.3, 0.68], [0.29, 10.25, 0.43], [1.52, 10.04, 4.18], [5.59, 10.63, 3.95], [3.09, 6.24, 9.13], [2.4, 2.32, 4.97], [6.55, 4.46, 10.79], [2.64, 7.43, 1.21], [7.14, 1.29, 7.29], [7.84, 6.31, 4.52], [0.38, 0.44, 7.65], [3.53, 1.09, 1.61], [4.68, 4.57, 2.53]], "O": [[2.38, 4.17, 8.31], [3.4, 0.23, 3.75], [10.89, 2.97, 1.68], [4.66, 8.55, 2.56], [0.52, 3.76, 4.24], [2.74, 5.12, 0.16], [0.5, 2.14, 9.28], [2.37, 11.32, 6.26], [2.89, 4.59, 4.98], [2.09, 2.33, 0.15], [9.0, 2.15, 3.25], [9.91, 8.73, 0.83], [7.51, 9.84, 2.44], [1.31, 8.9, 2.13], [4.18, 8.23, 10.71], [9.85, 8.34, 8.67], [7.61, 2.24, 0.02], [7.14, 3.53, 8.3], [0.79, 6.72, 4.84], [5.03, 2.31, 0.01], [7.57, 3.36, 5.5], [2.82, 10.61, 0.26], [9.56, 5.03, 3.42], [11.21, 1.04, 4.56], [3.96, 1.96, 7.09], [2.57, 3.4, 2.47], [4.25, 9.68, 8.4], [9.45, 5.59, 6.33], [0.48, 5.93, 8.38], [9.84, 3.87, 8.25], [1.61, 8.67, 10.03], [5.31, 0.92, 9.05], [5.99, 1.21, 2.62], [7.86, 0.39, 9.55], [5.55, 6.04, 0.89], [11.27, 9.78, 6.18], [6.1, 8.35, 4.96], [7.15, 3.86, 2.58], [8.03, 7.24, 2.19], [0.66, 2.85, 6.82], [4.74, 4.61, 9.42], [7.28, 0.72, 4.91], [10.04, 0.6, 0.89], [9.48, 1.14, 6.91], [2.58, 0.08, 8.97], [10.37, 10.91, 9.57], [4.27, 6.91, 7.4], [7.41, 8.92, 9.92], [1.13, 0.56, 2.19], [7.01, 6.18, 6.87], [3.17, 6.4, 3.17], [5.68, 10.82, 0.32], [5.37, 10.85, 6.39], [5.49, 5.89, 4.28], [0.9, 5.56, 2.0], [8.07, 5.9, 9.42], [8.04, 10.02, 7.33], [8.95, 4.59, 0.44], [5.1, 2.9, 4.36], [3.28, 8.65, 5.05], [10.23, 10.51, 3.03], [9.26, 8.32, 4.4], [0.3, 4.28, 10.58]], "Ta": [[3.15, 9.7, 10.01], [9.1, 3.86, 2.12], [8.78, 9.83, 9.05], [1.42, 3.96, 0.83], [1.49, 5.32, 3.9], [10.74, 1.12, 2.63], [4.49, 7.59, 4.17], [9.03, 8.81, 2.52], [8.2, 5.02, 7.82], [6.31, 0.93, 10.73], [3.86, 0.08, 7.38], [6.84, 2.35, 3.89], [0.49, 3.92, 8.48]]}}, "density": {"method": "The volume that VASP's r²SCAN+rVV10 gave after the learned potential's quench.", "known_error": "It was 4% from the measured density (root mean square) in 45 oxide glasses and dense films.", "g_per_cm3": 7.16}, "thermal_conductivity": {"method": "Calculated by the harmonic theory of Allen and Feldman, in r²SCAN+rVV10 without spin, by our plane-wave PAW DFT code. That relaxed the cell's atoms again at its volume, to 0.003 eV/Å, and found its force constants by perturbation theory, at 500 eV and Γ. They were interpolated to 4×4×4 wavevectors, with the long-ranged forces of the Born charges. A mode's diffusivity sums its couplings to the others by the heat flux, and we gave that sum's delta function a Gaussian's standard deviation of 0.95 meV, which is four spacings of the lower half of the modes. The modes have Bose–Einstein statistics, and the structure is frozen at every temperature. Anharmonicity, the long free paths of sound waves, any electrons' heat and a film's interfaces are left out.", "known_error": "It usually reads low, and it failed its check on films. For about 55 bulk oxide glasses at room temperature, it gave a median 0.8 of the measured value, and 0.65 to 1.1 for eight in ten. About a quarter of those were measured as diffusivities, which we multiplied by our own heat capacities. For 19 oxide and nitride films the median was 0.8 too, but that range was 0.5 to 1.6, and it predicted the changes between one laboratory's films no better than assuming none. In–Zn and In–Ga–Zn oxides read 0.45 to 0.75, and no oxide of Hf or Zr could be checked. Other temperatures are nearly unchecked, and the cold values can be much lower still, as Si₃N₄'s was at 100 K.", "at_300_k_w_per_m_k": 0.687, "along_x_y_and_z_at_300_k_w_per_m_k": [0.701, 0.67, 0.688], "by_temperature_w_per_m_k": {"100 K": 0.385, "150 K": 0.504, "200 K": 0.588, "250 K": 0.646, "300 K": 0.687, "400 K": 0.736, "500 K": 0.763, "600 K": 0.779}}, "dielectric_response": {"method": "Perturbation theory in r²SCAN+rVV10 by our DFT code, on a shifted 2×2×2 mesh, with the ions' part from the harmonic modes at Γ. One soft mode can dominate that part in a cell.", "known_error": "These weren't themselves checked against measurements. In 356 oxide cells both constants were a median 2% above those of a method in VASP, whose static constant erred by about 25% against measured oxides. That one was 1.6 to 1.8 times too high for five of nine films with much La or Zr, and only 0.4 to 0.6 of the four highest measured constants, those of Nb₂O₅, SrTa₂O₆, LaLuO₃ and a bismuth borate.", "electronic_dielectric_constant": 4.22, "static_dielectric_constant": 21.8, "mean_born_charges_e": {"Ba": 2.87, "La": 4.23, "O": -2.47, "Ta": 5.35}}, "notes_on_the_results": {"remarks": ["One melt gave no relaxation. The relaxation stalled."]}, "run_times": ["r²SCAN+rVV10 relaxation, perturbation theory with a field and Allen–Feldman sums in our DFT code (97 atoms): 579 s on 16 vCPUs (AMD EPYC)."]}